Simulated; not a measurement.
{"formula": "Li2Sr4Al2Ta2ON8", "space_group": "P2_1/c", "property": "orbital make-up of the electronic states", "method": {"name": "r²SCAN, with Löwdin's projections of the states", "program": "our DFT code", "known_error": "In our tests on 61 crystals, our DFT code and VASP agreed within 0.05 eV on a centre and 1 point on a share nine times in ten, but another choice of orbitals often changes a share by 10 to 60% of itself, and typically moves a centre by 0.1 eV, or by 0.3 for an early metal's d and 0.7 for a metal's p."}, "notes": ["Our DFT code projects the states on free atoms' orbitals, made orthogonal by Löwdin's method, and our own script averages over energy, so counts and shares are approximate.", "A shell's centre is the mean energy of the middle 80% of its filled states, over all its element's atoms, and its marks are the means around their 10% and 90% points. Its count includes its share of the bonds, so a formally empty shell has one too.", "What a shell has below the lowest energy that is counted, as in the 2s bands of N, O and F, is left out, so its count can be short.", "Energies are from the valence-band top, and states are counted down to −12 eV. A shell may have gaps between its marks, so its centre is a mean and needn't be a level. Weight in a distant band can pull a mark far out, and the centre too.", "The shares of the highest filled and the lowest empty state are means over any states that are degenerate with them. Those within 0.3 eV can differ, since a flatter band nearby can outweigh that state.", "The empty d shell of Sr is projected on for the shares, and not for the counts.", "The d shell of Sr is wide enough to take in part of the neighbours' states, so its weight in the filled states can be too high.", "These states are calculated without spin–orbit coupling, which would split Ta 5d.", "The remaining notes are on the crystal's structure and ground state.", "The gap in r²SCAN is typically 20 to 30% too narrow, by our tests."], "caution": "Some of these results are doubtful; see the notes after them.", "values": {"filled_shells": {"Al 3p": {"electrons_per_atom": 0.9, "centre_eV": -3.15, "lower_mark_eV": -3.8, "upper_mark_eV": -1.6}, "Ta 5d": {"electrons_per_atom": 3.0, "centre_eV": -2.9, "lower_mark_eV": -4.2, "upper_mark_eV": -1.8}, "O 2p": {"electrons_per_atom": 5.4, "centre_eV": -1.96, "lower_mark_eV": -2.6, "upper_mark_eV": -1.4}, "N 2p": {"electrons_per_atom": 4.5, "centre_eV": -2.03, "lower_mark_eV": -4.0, "upper_mark_eV": -0.5}}, "shares_within_0.3_eV_of_the_valence_band_top_percent": {"N 2p": 89, "Sr 4d": 5, "O 2p": 1, "Ta 5d": 1, "the rest": 3}, "shares_within_0.3_eV_of_the_conduction_band_bottom_percent": {"Sr 4d": 14, "Ta 5d": 8, "N 2p": 4, "Al 3p": 2, "O 2p": 1, "the rest": 72}, "shares_of_the_highest_filled_state_percent": {"N 2p": 90, "Sr 4d": 4, "O 2p": 2, "Ta 5d": 1, "the rest": 3}, "shares_of_the_lowest_empty_state_percent": {"Sr 4d": 8, "Ta 5d": 4, "N 2p": 2, "Al 3p": 1, "the rest": 85}}, "structure": {"cell": {"a": 6.006, "b": 9.996, "c": 10.853, "beta": 120.11}, "sites": [["Li", "4e", 0.3079, 0.0121, 0.0034], ["Sr", "4e", 0.0662, 0.2431, 0.0718], ["Sr", "4e", 0.2622, 0.5642, 0.7967], ["Al", "4e", 0.3849, 0.2463, 0.9027], ["Ta", "4e", 0.2754, 0.599, 0.24], ["O", "2a", 0, 0, 0], ["N", "4e", 0.0676, 0.1671, 0.3305], ["N", "4e", 0.3153, 0.0871, 0.7965], ["N", "4e", 0.3839, 0.632, 0.1011], ["N", "4e", 0.4964, 0.6959, 0.411]], "relaxed_in": "r²SCAN", "starting_structure": "a calculated one from the Materials Project"}, "ground_state": {"method": "r²SCAN", "program": "our DFT code", "energy_above_hull_meV_per_atom": 4, "magnetic_order": "none"}, "notes_on_the_results": {"notes": ["The rest of the states lies in shells that aren't named, such as most elements' outer s, or in no orbital, as between the atoms. At the conduction-band bottom it is so large that the named shells are a poor description. Most metals' empty p shells aren't projected on, so their neighbours' counts and shares take in part of that weight."]}, "run_times": {"this_property": ["Our DFT code, r²SCAN single point with density of states, 2 runs (38 atoms, 45 k-points, 360-point k-mesh for the density of states): 1.9 to 2.1 min each on 16 vCPUs (AMD EPYC).", "Of these, the runs added for the analysis of the shells (methods run: r²SCAN) used 34 vCPU-minutes.", "Of these, the runs added for the analysis of the band edges (methods run: r²SCAN) used 31 vCPU-minutes.", "A calculation may also rest on runs that weren't added for it."]}}